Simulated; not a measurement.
{"formula": "TlAg2(CO3)2", "space_group": "P-1", "property": "effective masses", "method": {"name": "r²SCAN without spin–orbit coupling or phonons, as the bare bands' conductivity masses, averaged over each edge's carriers at 300 K", "program": "The DFT code and BoltzTraP2 26.3.1"}, "notes": ["A carrier's mass is the harmonic mean over directions.", "The distance to the next band is the least at one k-point, among the states within 0.1 eV of the edge.", "The moments are held in their order, which a real crystal may have lost at 300 K. Another order, even of nearly the same energy, can halve or double a heavy mass.", "Values are capped at 50 mₑ. A heavier mass is only rough, and the interpolation's noise can make it far too light.", "The remaining notes are on the crystal's structure and ground state.", "r²SCAN can choose the wrong magnetic order, or give one to a crystal that really has none."], "caution": "Some of these results are doubtful; see the notes after them.", "values": {"electron_mass_mₑ": 3.2, "electron_masses_by_direction_mₑ": {"along a": 1.1, "at 5° from [01−1]": 25, "at 23° from the normal to the ac plane": "over 50"}, "electron_density_of_states_mass_mₑ": 9.4, "effective_density_of_conduction_states_at_300_K_per_cm3": 7.2e+20, "distance_to_the_next_conduction_band_of_its_spin_eV": 2.52, "hole_mass_mₑ": 1.4, "hole_masses_by_direction_mₑ": {"along a": 0.48, "at 16° from b": 16, "at 12° from the normal to the ab plane": 47}, "hole_density_of_states_mass_mₑ": 7.2, "effective_density_of_valence_states_at_300_K_per_cm3": 4.8e+20, "distance_to_the_next_valence_band_of_its_spin_eV": 0.06}, "structure": {"cell": {"a": 5.645, "b": 5.81, "c": 6.16, "alpha": 118.91, "beta": 101.68, "gamma": 100.48}, "sites": [["Tl", "1a", 0, 0, 0], ["Ag", "2i", 0.287, 0.6655, 0.411], ["C", "2i", 0.2624, 0.2795, 0.7012], ["O", "2i", 0.0618, 0.2988, 0.763], ["O", "2i", 0.3228, 0.3658, 0.5535], ["O", "2i", 0.4106, 0.1741, 0.7799]], "relaxed_in": "r²SCAN", "starting_structure": "a calculated one from the Alexandria database"}, "ground_state": {"method": "r²SCAN", "program": "dft", "energy_above_hull_meV_per_atom": 72, "magnetic_order": "antiferromagnetic", "kind_of_order_is_decided_in_this_method": false}, "notes_on_the_results": {"notes": ["Electrons: 1.14 mₑ along a, 24.8 at 5° from [01−1] and 120 at 23° from the normal to the ac plane, with a harmonic mean of 3.25. Their density-of-states mass, with all bands and valleys, is 9.37 mₑ. At the edge's own wavevector, the next band of its spin lies 3.19 eV higher. Among the states within 0.1 eV of the edge, that vertical distance falls to about 2.52 eV.", "The gap of these bands, 0.33 eV, is well under HSE06's, 0.90, so their edges may be other states than the real ones, or have other shapes.", "The magnetic cell is twice as large as the crystal's primitive cell. That folds the bands, so the next band can be the same one, brought from another wavevector.", "The remaining notes are on the crystal's structure and ground state.", "Started from a learned potential's guess instead, DFT relaxes the crystal into another form, with space group P-1 and 14.45 Å³ per atom, which is 31 meV per atom lower, and which the energy above the hull doesn't count.", "In r²SCAN, a gap as narrow as this crystal's is often half the real one, or less."], "on_the_method": {"known_error": "We have no test on magnets or on bands as narrow as its electrons', whose masses depend strongly on the functional, and whose real carriers often hop as small polarons."}}, "run_times": {"this_property": ["r²SCAN single point with band energies, 6 runs (22 atoms, 288 k-points, spin-polarised): from 26 s (bands at 85 k-points) to 2.7 min (bands at 320 k-points) on 16 vCPUs, summing to 8.1 min.", "BoltzTraP2, band interpolation and Boltzmann transport (22 atoms, 8 bands, 615 irreducible k-points): 7 s on 4 vCPUs (AMD EPYC).", "Together these used 2.2 vCPU-hours."]}}